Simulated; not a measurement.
{"formula": "Zr2NiPdCu2Ga2", "space_group": "P-4m2", "property": "plasma frequency and Fermi velocity", "method": {"name": "r²SCAN", "program": "The DFT code and BoltzTraP2 26.3.1", "known_error": "In our tests on 28 metals, its plasma frequencies missed the measured ones by 13% in the median and were mostly too high, most of all in the magnets Fe and FeSn, at 1.7 and 2.6 times the measured."}, "notes": ["BoltzTraP2 interpolated the bands from 168 irreducible k-points. The sums over the Fermi surface are at 300 K, without spin–orbit coupling. The plasma frequency is Drude's, unscreened. All electrons are taken to have one mean free path λ, which isn't calculated. Correlations that make electrons heavier are left out."], "structure": {"cell": {"a": 4.361, "c": 6.307}, "sites": [["Zr", "2g", 0, 0.5, 0.2378], ["Ni", "1a", 0, 0, 0], ["Pd", "1c", 0.5, 0.5, 0.5], ["Cu", "1b", 0.5, 0.5, 0], ["Cu", "1d", 0, 0, 0.5], ["Ga", "2g", 0, 0.5, 0.7585]], "relaxed_in": "r²SCAN", "starting_structure": "a calculated one from the Open Quantum Materials Database"}, "values": {"plasma_frequency_eV": 3.47, "rms_fermi_velocity_1e5_m_per_s": 4.53, "resistivity_times_mean_free_path_1e-16_ohm_m2": 19.2, "lowest_plasma_frequency_eV": 3.37, "highest_plasma_frequency_eV": 3.51, "resistivity_times_mean_free_path_along_best_axis_1e-16_ohm_m2": 18.6, "resistivity_times_mean_free_path_along_worst_axis_1e-16_ohm_m2": 20.5}, "ground_state": {"method": "r²SCAN", "program": "dft", "energy_above_hull_meV_per_atom": 70, "magnetic_order": "none"}, "notes_on_the_results": {"notes": ["The plasma frequency is 3.51 eV in the ab plane and 3.37 along c, with a root mean square of 3.47. On their own k-mesh, these sums have 0.34 states per eV and atom at the Fermi level.", "The resistivity times λ is 18.6 × 10⁻¹⁶ Ω m² in the ab plane and 20.5 along c, with a harmonic mean of 19.2."]}, "run_times": {"this_property": ["r²SCAN single point with band energies, 2 runs (8 atoms, 392 k-points): 16 s (bands at 75 k-points) and 27 s (bands at 168 k-points) on 4 vCPUs (AMD EPYC).", "r²SCAN single point with band energies (8 atoms, 392 k-points, bands at 320 k-points): 21 s on 16 vCPUs (AMD EPYC).", "BoltzTraP2, band interpolation and Boltzmann transport, 2 runs (8 atoms, 6 bands): 6 s (168 irreducible k-points) and 7 s (75 irreducible k-points) on 4 vCPUs (AMD EPYC).", "Together these used 9.3 vCPU-minutes."]}}